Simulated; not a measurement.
{"step": "TiF* + H* → Ti* + HF*", "face": "C54-TiSi₂(131)", "about": "Part of a network of reactions for the thermal atomic layer deposition of TiSi2 on itself. The slab was cut from the crystal at rev-vdW-DF2's lattice (a = 4.805, b = 8.267, c = 8.541 Å), and is 7.5 Å thick, with its lowest 50% of atoms held and Si and Ti outermost. In rev-vdW-DF2 its surface energy is 10% above that of the lowest face that was tried, (111), at chemical potentials midway between those of the film's equilibria with its two neighbouring solids. In rev-vdW-DF2's tests of this slab with Cl, CO and an adatom, a finer k-mesh than the energies' moved an energy of adsorption by up to 0.01 eV (0.8%), a wider cell (where the site was the same) by 0.008 eV (0.5%), and more held layers by 0.01 eV (0.7%), where the percentages are of those energies' mean size. By rev-vdW-DF2's static energies this ending would take up more Si even at the film's Si-poor limit, so a lone fragment here binds to a face that would probably be partly covered. The film is taken to be this form of the crystal, though it may grow in another, or be amorphous.", "method": "Plane-wave PAW DFT in our DFT code. rev-vdW-DF2 made the structures and vibrations, from starts that learned potentials proposed, and r²SCAN+rVV10, optB88-vdW and RPBE are single points on those structures. optB88-vdW is close kin to rev-vdW-DF2, so their agreement shows little, and RPBE has no dispersion, so it binds large fragments too weakly. A star marks what is adsorbed. Each fragment is alone in its cell on a clean face, where a film that grows is crowded and rough. Energies are electronic, with no zero-point energy unless they say so. The slab is Ti24Si48, with its lowest 36 atoms held, in a cell of 1.11 nm² by 22.5 Å, with a dipole correction. Its k-mesh is 2×2 shifted for structures and 3×3 shifted for energies, which are extrapolated from a Gaussian smearing of 0.2 eV. Each energy had a search for lower electronic states. rev-vdW-DF2's also tested for a magnet, and the other methods have spin only where it found one. Wavenumbers are with the slab held still, so by the reduced mass the stretch of a bond to one of its atoms is too low, by up to about half where that atom is much the lighter. Reactants and products are each at their lowest found, and apart, from runs that aren't among those timed here. Atoms count as bonded within 1.22 times the sum of their covalent radii plus 0.1 Å, and hollows of different stacking aren't told apart.", "search": "The learned potential PET-MAD began 18 scans and 40 guesses with the bonds half made, and refined the lowest, which it also tried at 24 other places. Another learned potential climbed from 32 copies of the lowest tops. DFT tried 2 of the lowest paths, and a lower one may exist. Moves between sites and conformers are taken to be faster than the step. One calculator jumped between all these structures, which is the likely cause of any warning on its trajectory's energy.", "known_errors": ["Against 15 barriers of small molecules on Ru, Rh, Ir and NiAl, derived from measurements (three are those of functionals that match molecular beams, one of them RPBE), the mean absolute error was 0.41 eV (46% of the mean size) in rev-vdW-DF2, 0.50 (55%) in r²SCAN+rVV10, 0.35 (39%) in optB88-vdW and 0.16 (18%) in RPBE. On average rev-vdW-DF2 put the 7 from the gas 0.56 eV (77%) too low, the 5 splittings on the surface 0.29 eV (31%) too low and the 3 recombinations 0.28 eV (22%) too high. In rev-vdW-DF2, 29 differences between them of over 0.2 eV (0.87 on average) were 58% off, and 86% had the right sign. So rev-vdW-DF2 missed our pass mark (0.2 eV and 25%, with differences under 50% off and 85% right in sign). RPBE met it. Trends between faces are barely tested. No measured case had a halogen, a precursor or a large ligand, or was on Mo or a silicide.", "In all 26 whole reactions that were checked against tabulated enthalpies (of metal halides, carbonyls and RuO₄), all four methods put the way from the gaseous precursor to the film too far uphill, by a mean 1.6 to 1.9 eV a molecule (47% to 57% of the mean size). Their spread doesn't show this error, and how it's shared among the steps is unknown.", "A random 162 steps were searched again on PET-MAD alone, about three times as hard and from another seed. In rev-vdW-DF2 its top was over 0.1 eV lower (about 14% of a typical barrier) in 24, and that much higher in 11. Only 10 of the lower ones were converged saddles that lead to the products, and those were at most 0.5 eV lower.", "As a test of the program alone, VASP made r²SCAN+rVV10 single points on the same structures for 1099 steps of smaller fragments without spin. Its barriers differed from our DFT code's by a mean 0.004 eV (0.6% of their mean size), and by at most 0.03."], "outcome": "On the lowest proposed path DFT couldn't converge this step's saddle, so the barrier is only an estimate, which may be too high or too low. The top is no stationary point: DFT relaxed it with its reacting coordinates held where PET-MAD's path was highest, and with springs on any other bond within the adsorbate that was about to part. ", "reaction_energy_eV": {"rev-vdW-DF2": 1.94, "r²SCAN+rVV10": 2.07, "optB88-vdW": 2.03, "RPBE": 1.86, "range": "0.21 eV, 11% of their mean size (0.13 eV without RPBE)", "signs": "agree"}, "in_rev-vdW-DF2": {"apart": {"TiF*": "Ti to 3 Si and 2 Ti; F to 1 Ti", "H*": "H to 2 Ti", "Ti*": "Ti to 4 Si and 1 Ti", "HF*": "F to 1 Ti"}, "at_the_top": {"bonds_to_the_slab_Å": {"Ti1–Si(s)": [2.37, 2.44, 2.52, 2.93], "Ti1–Ti(s)": [2.76, 3.42], "F2–Ti(s)": [2.11]}, "own_bonds_Å": {"F2–H3": 1.11}, "bader_charge_e": 0.62, "bader_charges_e": {"Ti1": 0.96, "F2": -0.72, "H3": 0.39}, "work_function_eV": {"clean": 4.38, "with_it": 4.16}, "d_band_centre_of_the_bonded_atoms_when_clean_eV": 1.16, "largest_move_of_a_slab_atom_Å": 0.42, "wavenumbers_cm-1": "290i 81 154 197 203 259 565 647 1207"}}, "run_times": ["a search for a fragment's poses with the learned potential PET-MAD (74 atoms): 79 s on 16 vCPUs (Intel Xeon).", "a search for a step's saddles with the learned potential PET-MAD (75 atoms): 2,352 s on 16 vCPUs (Intel Xeon).", "rev-vdW-DF2 search for a saddle and its ends in our DFT code, with the learned potential PET-MAD choosing the steps, 2 runs (75 atoms): 516 to 1,290 s each on 16 vCPUs (AMD EPYC).", "rev-vdW-DF2 relaxation of a slab in our DFT code (72 atoms): 31 s on 16 vCPUs (AMD EPYC).", "rev-vdW-DF2 single point on a slab in our DFT code, with a search for lower electronic states, 3 runs (72 to 75 atoms): 17 to 557 s each on 16 vCPUs (AMD EPYC, Intel Xeon).", "r²SCAN+rVV10 single point on a slab in our DFT code, with a search for lower electronic states, 2 runs (72 to 75 atoms): 87 to 97 s each on 16 vCPUs (AMD EPYC).", "optB88-vdW single point on a slab in our DFT code, with a search for lower electronic states, 2 runs (72 to 75 atoms): 41 to 102 s each on 16 vCPUs (AMD EPYC, Intel Xeon).", "RPBE single point on a slab in our DFT code, with a search for lower electronic states, 2 runs (72 to 75 atoms): 31 to 38 s each on 16 vCPUs (AMD EPYC, Intel Xeon).", "searches for saddles and their ends with a learned potential, and not DFT (75 atoms): 41 s on one shared H100.", "rev-vdW-DF2 force constants of an adsorbate by finite differences in our DFT code (75 atoms): 204 s on 16 vCPUs (AMD EPYC)."]}